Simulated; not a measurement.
{"formula": "NiIr3", "space_group": "I4/mmm", "property": "electric field gradients and quadrupole couplings", "method": {"name": "r²SCAN", "program": "our DFT code", "known_error": "These runs use our DFT code's usual PAW data, as the ground state did."}, "notes": ["The gradients are for atoms at rest. Vzz is the tensor's principal value of largest size. A coupling is the size of eQVzz/h, for the isotope's tabulated quadrupole moment Q (Stone, IAEA, INDC(NDS)-0833, 2021). A site's number counts its element's sites in the structure's order.", "Spin–orbit coupling is left out, which can move the gradients at and beside Ir. In our tests it moved some heavy elements' by next to nothing, and Bi's in Bi₂Se₃ by over half.", "The gradients are those of the magnetic state, whose order, uneven filling of the orbitals or slight distortion can give a site a gradient or an asymmetry that the structure's symmetry forbids. Where it makes a site's atoms differ, the largest is given. An NQR line leaves out the hyperfine field of that order, which would split it.", "The remaining notes are on the crystal's structure and ground state.", "r²SCAN can give a metal moments that are too large, or that the real one lacks, and can choose the wrong order."], "caution": "Some of these results are doubtful; see the notes after them.", "structure": {"cell": {"a": 3.769, "c": 7.561}, "sites": [["Ni", "2a", 0, 0, 0], ["Ir", "2b", 0, 0, 0.5], ["Ir", "4d", 0, 0.5, 0.25]], "relaxed_in": "r²SCAN", "starting_structure": "a calculated one from the Materials Project"}, "values": {"sites": {"Ni": {"Vzz_1e21_V_per_m2": -1.86, "asymmetry": 0.0, "isotope": "61Ni", "quadrupole_coupling_size_MHz": 7.28, "highest_NQR_line_MHz": 3.64}, "Ir1": {"Vzz_1e21_V_per_m2": -7.0, "asymmetry": 0.0, "Vzz_axis": "along c", "isotope": "191Ir", "quadrupole_coupling_size_MHz": 138, "highest_NQR_line_MHz": 69.0}, "Ir2": {"Vzz_1e21_V_per_m2": 3.19, "asymmetry": 0.0, "Vzz_axis": "along c", "isotope": "191Ir", "quadrupole_coupling_size_MHz": 63.0, "highest_NQR_line_MHz": 31.5}}}, "ground_state": {"method": "r²SCAN", "program": "our DFT code", "energy_above_hull_meV_per_atom": 18, "magnetic_order": "ferromagnetic"}, "notes_on_the_results": {"notes": ["By Löwdin's projections in our DFT code, Ir1's d orbitals hold 7.87 electrons, and dxy + dx²−y² − (dxz + dyz)/2 − dz² is +0.07, with z along the axis of Vzz; Ir2's d orbitals hold 7.92 electrons, and dxy + dx²−y² − (dxz + dyz)/2 − dz² is −0.03, with z along the axis of Vzz. These counts move charge from anions to cations, so they compare only between sites with like neighbours, and to about 0.03 electron. A positive imbalance makes Vzz more positive, but uneven p orbitals, which aren't counted, often outweigh it.", "The gradient at Ir1 and Ir2 is less sure than the known error says.", "The gradient at Ni is less sure than the known error says. In our repeats of gradients over 0.3 × 10²¹ V/m² that passed our other checks, our DFT code's and VASP's sizes differed by over a quarter at 17 of 48 sites of Ni, against 4% of the sites of most other elements.", "At Ni, a coarser mesh of k-points may change the gradient by up to a quarter, or by 0.04 × 10²¹ V/m² where it is small."]}, "run_times": {"this_property": ["Our DFT code, r²SCAN single point with electric field gradients (4 atoms, 18,000 k-points, spin-polarised): 98 s on 16 vCPUs (Intel Xeon).", "Our DFT code, r²SCAN single point with electric field gradients on a coarser k-mesh as a check (4 atoms, 7,776 k-points, spin-polarised): 3.3 min on 4 vCPUs (Intel Xeon).", "Our DFT code, r²SCAN single point (4 atoms, 4,800 k-points, spin-polarised): 89 s on 4 vCPUs (AMD EPYC).", "Together these used 45 vCPU-minutes."]}}